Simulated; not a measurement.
{"formula": "NbNiRhZn", "space_group": "I-4m2", "property": "optical response and colour of a metal", "method": {"name": "r²SCAN", "program": "dft", "known_error": "In our tests on 21 metals, its reflectance near 633 nm missed the measured one by 4 percentage points in the median, but by 19 to 28 in copper, TiN and AuAl₂, and in an earlier test by 38 in VN."}, "notes": ["The spectrum is that of independent particles, without local fields or spin–orbit coupling. The free electrons' damping isn't calculated, but taken as 0.1 eV. The transitions between bands are smeared by 0.1 eV, and their lifetimes, which would smooth peaks and dips, are left out.", "A reflectance is a flat surface's at normal incidence, and the colour is that of its mirror reflection in daylight. They and ε are means over polarisations. The film is free-standing and has that mean ε, and the sunlight is AM1.5G. The sphere is far smaller than the wavelength, and a value for a range is a mean over photon energy.", "The lowest plasmon is taken as the first energy at which ε₁ rises through zero with an ε₂ under 2, or under 5 if that zero is sharp. The strongest peak of energy loss can lie far higher. Over 8 eV ε₁ often grazes zero, so the plasmon can be many eV wide, and another zero could have counted. Its energy hasn't been tested against measurement."], "values": {"unscreened_plasma_energy_of_free_electrons_eV": 1.98, "least_unscreened_plasma_energy_over_polarisations_eV": 1.79, "polarisation_of_plasmon_and_onset": "across c", "lowest_plasmon_eV": 14.38, "interband_onset_eV": null, "reflectance_percent": {"450 nm": 54, "550 nm": 59, "633 nm": 56, "650 nm": 57}, "permittivity_at_633_nm": {"ε1": 8.7, "ε2": 29}, "interband_ε2": {"0.5 eV": 70, "0.75 eV": 45, "1 eV": 39, "1.25 eV": 31, "1.5 eV": 30, "2 eV": 28, "3 eV": 23, "5 eV": 8.4}, "colour_CIELAB": {"L*": 80, "a*": -2, "b*": 2, "C*": 3}, "sunlight_absorbed_by_an_opaque_piece_percent": 43, "daylight_through_a_10_nm_film_percent": 14, "width_of_hyperbolic_range_eV": 0.0, "absorption_of_a_small_sphere_in_water_um2_per_um3": {"400 to 700 nm": 9.4, "700 to 1350 nm": 3.5}, "mean_interband_ε2_from_800_to_2500_nm": 41}, "structure": {"cell": {"a": 3.884, "c": 7.281}, "sites": [["Nb", "2a", 0, 0, 0], ["Ni", "2c", 0, 0.5, 0.25], ["Rh", "2d", 0, 0.5, 0.75], ["Zn", "2b", 0, 0, 0.5]], "relaxed_in": "r²SCAN", "starting_structure": "a calculated one from the Alexandria database"}, "ground_state": {"method": "r²SCAN", "program": "dft", "energy_above_hull_meV_per_atom": 30, "magnetic_order": "none"}, "notes_on_the_results": {"notes": ["The free electrons' plasma energy is 1.98 eV (2.1 across c and 1.8 along c). The plasmon is given for light polarised across c, where the crystal conducts best. That polarisation's ε₁ first rises through zero at 0.18 eV, but with an ε₂ of 96 that is too damped to count as a plasmon. The lowest zero that is sharp, or has little loss, is the plasmon at 14.38 eV.", "For light polarised across c, the ε₂ of the transitions between bands is already over 1 at 0.3 eV, the lowest energy that is looked at, so no onset is given. A clear window, in which it stays under 1 just above the plasmon, is looked for only where the plasmon lies under 5 eV.", "The absorption of a small sphere of it in water has no strong, clear peak between 0.5 and 5 eV, but rises to 58 μm² per μm³ by 5 eV. The sphere's plasmon needs ε₁ near −3.5 and a small ε₂.", "From 3.01 eV to 3.86 eV, ε₁ is negative for one polarisation and positive for another, and that is the widest of several such stretches. But to count as hyperbolic it has to be larger in size than ε₂ in both, and no such range is 0.05 eV wide. Within that stretch it comes nearest at 3.46 eV, where ε is −2.1 + 16i across c and 2.9 + 21i along c."]}, "run_times": {"this_property": ["r²SCAN single point with independent-particle optics (4 atoms, 1,024 k-points, 64 bands, k·p interpolation between the k-points): 51 s on 4 vCPUs (AMD EPYC)."]}}